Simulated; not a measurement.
{"formula": "PdPtAu14", "space_group": "Amm2", "property": "orbital make-up of the electronic states", "method": {"name": "r²SCAN, with Löwdin's projections of the states", "program": "our DFT code", "known_error": "In our tests on 61 crystals, our DFT code and VASP agreed within 0.05 eV on a centre and 1 point on a share nine times in ten, but another choice of orbitals often changes a share by 10 to 60% of itself, and typically moves a centre by 0.1 eV, or by 0.3 for an early metal's d and 0.7 for a metal's p."}, "notes": ["Our DFT code projects the states on free atoms' orbitals, made orthogonal by Löwdin's method, and our own script averages over energy, so counts and shares are approximate.", "A shell's centre is the mean energy of the middle 80% of its filled states, over all its element's atoms, and its marks are the means around their 10% and 90% points. Its count includes its share of the bonds, so a formally empty shell has one too.", "Energies are from the Fermi level, and states are counted down to −12 eV. A shell may have gaps between its marks, so its centre is a mean and needn't be a level. Weight in a distant band can pull a mark far out, and the centre too.", "Densities of states are of both spins, and are converged to about 5%, except beside narrow peaks and in dips. Those at the Fermi level are averaged over about 0.1 eV, so beside a steep edge they take in its tail.", "These states are calculated without spin–orbit coupling, which would split Au 5d and Pt 5d."], "caution": "Some of these results are doubtful; see the notes after them.", "values": {"filled_shells": {"Pd 4d": {"electrons_per_atom": 9.4, "centre_eV": -2.1, "lower_mark_eV": -4.8, "upper_mark_eV": -0.8}, "Pt 5d": {"electrons_per_atom": 9.2, "centre_eV": -2.36, "lower_mark_eV": -5.3, "upper_mark_eV": -0.8}, "Au 5d": {"electrons_per_atom": 9.8, "centre_eV": -4.24, "lower_mark_eV": -6.3, "upper_mark_eV": -2.1}}, "states_at_the_fermi_level_per_eV_per_atom": 0.3, "mean_states_per_eV_per_atom_in_ranges_from_the_fermi_level": {"−1.5 to 0 eV": 0.66, "−0.3 to 0 eV": 0.29, "0 to 0.3 eV": 0.36, "0 to 1.5 eV": 0.28}, "shares_at_the_fermi_level_percent": {"Au 5d": 26, "Pt 5d": 9, "Pd 4d": 8, "the rest": 56}, "states_at_the_fermi_level_per_eV_per_atom_of_its_element": {"Pd 4d": 0.4, "Pt 5d": 0.45, "Au 5d": 0.09}}, "structure": {"cell": {"a": 9.553, "b": 5.888, "c": 9.797}, "sites": [["Pd", "2a", 0, 0, 0], ["Pt", "2a", 0, 0, 0.4999], ["Au", "2b", 0.5, 0, 0.1502], ["Au", "2b", 0.5, 0, 0.6504], ["Au", "4c", 0.2478, 0, 0.3251], ["Au", "4c", 0.2487, 0, 0.8256], ["Au", "4d", 0, 0.2493, 0.7506], ["Au", "4e", 0.5, 0.2498, 0.4005], ["Au", "8f", 0.2452, 0.2501, 0.5741]], "relaxed_in": "r²SCAN", "starting_structure": "a calculated one from the Alexandria database"}, "ground_state": {"method": "r²SCAN", "program": "our DFT code", "energy_above_hull_meV_per_atom": 16, "magnetic_order": "none"}, "notes_on_the_results": {"notes": ["Within 1.5 eV of the Fermi level the density of states, per eV and atom and averaged over about 0.1 eV, is highest (1.43) at −1.30 eV. Within 1.5 eV of the Fermi level it is lowest (0.18) at +0.55 eV.", "The rest of the states lies in shells that aren't named, such as most elements' outer s, or in no orbital, as between the atoms. At the Fermi level it is so large that the named shells are a poor description. Most metals' empty p shells aren't projected on, so their neighbours' counts and shares take in part of that weight."]}, "run_times": {"this_property": ["Our DFT code, r²SCAN single point with density of states (16 atoms, 196 k-points, 1,183-point k-mesh for the density of states): 2.2 min on 16 vCPUs (Intel Xeon)."]}}